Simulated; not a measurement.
{"formula": "SrLa2MgCo", "space_group": "P4/mmm", "property": "relaxed structure and formation energy", "method": {"name": "r²SCAN", "program": "dft", "known_error": "On alloys and other crystals with few anions or none in our tests, it missed measured formation enthalpies by 0.05 eV per atom and volumes by 1.5% on average. Its competing phases and elements may have used any of our builds. Put on one zero, their energies agreed within 0.13 meV per atom in nine of ten, but about one magnetic run in fifty ended in another state."}, "notes": ["A learned potential took the relaxation's first steps, and DFT finished it. No distortion of lower symmetry was looked for, except any that an order of spins or orbitals brings, so the crystal may be unstable against one.", "The hull is built from a list of measured and predicted phases of these elements, in the same method. Most of those were relaxed by a learned potential and then loosely by DFT, which in a few left the potential's cell as it was.", "In our tests the cohesive energies of 22 transition metals missed by 0.4 eV per atom on average, and a compound carries its elements' errors in proportion.", "The states at the Fermi level are averaged over about 0.1 eV.", "Our list of phases has no other structure of this formula, so none was compared.", "r²SCAN puts the magnetic metals Cr, Fe and Co too low in energy beside many of their compounds, so one that has been made can seem unstable, most of all where that element is among its competing phases. In our tests, the formation energies of CoSb, Co₂P, Zr₂Co, HfCo₂, FeGe, FeSi and Cr₃Si lay about 0.1 to 0.2 eV per atom above measured ones, but those of Pt's alloys with Cr or Fe (CrPt₃, FePt, FePt₃ and Fe₃Pt) lay about as far below."], "structure": {"cell": {"a": 5.364, "c": 5.463}, "sites": [["Sr", "1a", 0, 0, 0], ["La", "2e", 0, 0.5, 0.5], ["Mg", "1c", 0.5, 0.5, 0], ["Co", "1d", 0.5, 0.5, 0.5]], "relaxed_in": "r²SCAN", "before_relaxation": {"source": "a calculated one from the Alexandria database", "space_group": "P4/mmm", "cell": {"a": 5.401, "c": 5.448}, "sites": [["Sr", "1a", 0, 0, 0], ["La", "2e", 0, 0.5, 0.5], ["Mg", "1c", 0.5, 0.5, 0], ["Co", "1d", 0.5, 0.5, 0.5]]}}, "values": {"formation_energy_eV_per_atom": 0.031, "energy_above_hull_meV_per_atom": 109, "cohesive_energy_eV_per_atom": 3.19, "band_gap_eV": 0.0, "states_at_fermi_level_per_eV_per_atom": 0.7, "unenhanced_sommerfeld_coefficient_mJ_per_K2_per_mol_of_atoms": 1.64, "density_g_per_cm3": 4.74, "volume_Å3_per_atom": 31.44, "magnetic_order": "none", "dimensions_of_bonding": 3, "is_polar": false, "nearest_neighbours_Å": {"La–Co": 2.68, "Mg–Co": 2.73, "Sr–Mg": 3.79}, "neighbours": {"Sr": "4 Mg at 3.79 Å and 8 La at 3.83 Å [cuboctahedron]", "La": "2 Co at 2.68 Å (180° apart), 4 La at 3.79 Å, 4 Sr at 3.83 Å and 4 Mg at 3.83 Å", "Mg": "2 Co at 2.73 Å (180° apart) and 4 Sr at 3.79 Å", "Co": "4 La at 2.68 Å and 2 Mg at 2.73 Å"}, "lowest_mixture_of_other_formulas": [{"formula": "LaCo", "space_group": "P6_3/mmc", "share_of_atoms": 0.4, "formation_energy_eV_per_atom": -0.07, "structure_is_from": "our own calculations"}, {"formula": "LaMg", "space_group": "Pm-3m", "share_of_atoms": 0.4, "formation_energy_eV_per_atom": -0.125, "structure_is_from": "the Materials Project"}, {"formula": "Sr", "share_of_atoms": 0.2}], "energy_above_that_mixture_meV_per_atom": 109}, "notes_on_the_results": {"notes": ["The formation energy is relative to fcc Sr (ferromagnetic in r²SCAN, unlike the real metal; the moments lower that metal by about 8 meV per Sr atom), double hcp La, hcp Mg and ferromagnetic fcc Co (lower in r²SCAN than its usual form).", "No lower state came from starting with parallel or opposed spins."]}, "run_times": {"relaxation_and_ground_state": ["The learned potential PET-OMat, first guess at the structure, which DFT may not use (5 atoms): 8 s on 4 vCPUs (AMD EPYC).", "r²SCAN single point, 12 runs: from 6 s (5 atoms, 250 k-points, light settings) to 42 s (10 atoms, 128 k-points, spin-polarised, light settings) on 4 vCPUs (AMD EPYC), summing to 2.9 min.", "r²SCAN relaxation (5 atoms, 250 k-points, 4 steps): 12 s on 4 vCPUs (AMD EPYC).", "r²SCAN single point with band energies (5 atoms, 288 k-points, bands at 153 k-points): 17 s on 4 vCPUs (AMD EPYC).", "Together these used 14 vCPU-minutes."]}}